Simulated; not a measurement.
{"formula": "LiHoO2", "space_group": "P2_1/c", "property": "Bader charges", "method": {"name": "r²SCAN, with Bader's analysis of the density", "program": "our DFT code", "known_error": "In our tests on ten compounds of lanthanides with 4f in the core, our DFT code's charge on the lanthanide was 0.03 to 0.08 e higher than VASP's, and no other element's differed by more."}, "notes": ["A Bader charge is not an oxidation state: in a salt it's usually smaller, and in an alloy it also counts how the atoms share the space.", "Our own script averages the atoms' charges, and gives any maximum of the density on a bond between two like atoms of a non-metal or metalloid to those atoms.", "The remaining notes are on the crystal's structure and ground state.", "A real form can lie above another if it is made at high pressure or temperature. DFT can also misrank two forms, as r²SCAN puts rutile above anatase, and hcp Co above bcc.", "Ho is calculated as trivalent, with its 4f electrons held in the core, so their moment and levels are left out. Its PAW file is pslibrary's, regenerated with an added f projector that was set by agreement with VASP.", "The gap in r²SCAN is usually too narrow, but the 4f levels that are left out, above all Pr's and Tb's, can really lie inside a wide gap, and make the real one narrower still."], "caution": "The crystal's structure or ground state is in some doubt; see the notes after the results.", "values": {"mean_charges_e": {"Li": 0.89, "Ho": 2.14, "O": -1.51}, "mean_basin_volumes_Å3": {"Li": 3.4, "Ho": 13.2, "O": 17.1}}, "structure": {"cell": {"a": 6.144, "b": 6.086, "c": 6.236, "beta": 119.42}, "sites": [["Li", "4e", 0.2062, 0.157, 0.432], ["Ho", "4e", 0.2676, 0.6311, 0.5231], ["O", "4e", 0.0474, 0.6079, 0.7364], ["O", "4e", 0.4869, 0.1742, 0.1509]], "relaxed_in": "r²SCAN", "starting_structure": "a calculated one from the Materials Project"}, "ground_state": {"method": "r²SCAN", "program": "our DFT code", "energy_above_hull_meV_per_atom": 13, "magnetic_order_without_4f_moments": "none"}, "notes_on_the_results": {"notes": ["The remaining notes are on the crystal's structure and ground state.", "The crystal lies 13 meV per atom above another structure of this formula, one built by analogy with a form of LiDyO₂, in space group Pnma."]}, "run_times": {"this_property": ["Our DFT code, r²SCAN single point with Bader charges (16 atoms, 180 k-points): 8 s on 16 vCPUs (AMD EPYC)."]}}